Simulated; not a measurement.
{"formula": "Ni2InGeO6", "space_group": "P1", "property": "electric field gradients and quadrupole couplings", "method": {"name": "r²SCAN+U (U = 2.4 eV on Ni)", "program": "our DFT code", "known_error": "In our tests on 74 crystals, none a known magnet or with a U, 83 quadrupole couplings lay typically 10% from the measured ones, but small ones can be far off, and in four salts with nearly degenerate d orbitals Fe's Mössbauer splittings were mostly 1.6 to 3 times too large."}, "notes": ["The gradients are for atoms at rest. Vzz is the tensor's principal value of largest size. A coupling is the size of eQVzz/h, for the isotope's tabulated quadrupole moment Q (Stone, IAEA, INDC(NDS)-0833, 2021). A site's number counts its element's sites in the structure's order.", "Spin–orbit coupling is left out, which can move the gradients at and beside In. In our tests it moved some heavy elements' by next to nothing, and Bi's in Bi₂Se₃ by over half.", "The gradients are those of the magnetic state, whose order, uneven filling of the orbitals or slight distortion can give a site a gradient or an asymmetry that the structure's symmetry forbids. Where it makes a site's atoms differ, the largest is given. An NQR line leaves out the hyperfine field of that order, which would split it.", "The remaining notes are on the crystal's structure and ground state.", "In our tests on oxides of divalent Mn or Ni, the gap in r²SCAN with a U was mostly too narrow, by up to 1.8 eV.", "r²SCAN+U can choose the wrong magnetic order, or give one to a crystal that really has none."], "caution": "Some of these results are doubtful; see the notes after them.", "structure": {"cell": {"a": 4.993, "b": 5.043, "c": 5.401, "alpha": 62.63, "beta": 89.74, "gamma": 61.43}, "sites": [["Ni", "1a", 0, 0, 0], ["Ni", "1a", 0.4922, 0.0226, 0.4655], ["In", "1a", 0.2086, 0.5864, 0.6138], ["Ge", "1a", 0.6927, 0.6116, 0.0723], ["O", "1a", 0.0703, 0.1508, 0.253], ["O", "1a", 0.2958, 0.0766, 0.7996], ["O", "1a", 0.425, 0.506, 0.2722], ["O", "1a", 0.6251, 0.5116, 0.7882], ["O", "1a", 0.7895, 0.8068, 0.2593], ["O", "1a", 0.8809, 0.8331, 0.798]], "relaxed_in": "r²SCAN+U (U = 2.4 eV on Ni)", "starting_structure": "a calculated one from the Alexandria database"}, "values": {"sites": {"Ni1": {"Vzz_1e21_V_per_m2": -6.72, "asymmetry": 0.2, "isotope": "61Ni", "quadrupole_coupling_size_MHz": 26.3, "highest_NQR_line_MHz": 13.2}, "Ni2": {"Vzz_1e21_V_per_m2": -2.94, "asymmetry": 0.27, "isotope": "61Ni", "quadrupole_coupling_size_MHz": 11.5, "highest_NQR_line_MHz": 5.83}, "In": {"Vzz_1e21_V_per_m2": 5.67, "asymmetry": 0.07, "Vzz_axis": "at 74° to its shortest bond (to O)", "isotope": "115In", "quadrupole_coupling_size_MHz": 106, "highest_NQR_line_MHz": 17.6}, "Ge": {"Vzz_1e21_V_per_m2": 4.28, "asymmetry": 0.38, "isotope": "73Ge", "quadrupole_coupling_size_MHz": 20.3, "highest_NQR_line_MHz": 3.34}, "O1": {"Vzz_1e21_V_per_m2": -8.72, "asymmetry": 0.24, "isotope": "17O", "quadrupole_coupling_size_MHz": 5.4, "highest_NQR_line_MHz": 1.6}, "O2": {"Vzz_1e21_V_per_m2": -7.24, "asymmetry": 0.48, "isotope": "17O", "quadrupole_coupling_size_MHz": 4.48, "highest_NQR_line_MHz": 1.29}, "O3": {"Vzz_1e21_V_per_m2": 7.53, "asymmetry": 0.72, "isotope": "17O", "quadrupole_coupling_size_MHz": 4.66, "highest_NQR_line_MHz": 1.29}, "O4": {"Vzz_1e21_V_per_m2": -4.6, "asymmetry": 0.95, "isotope": "17O", "quadrupole_coupling_size_MHz": 2.85, "highest_NQR_line_MHz": 0.76}, "O5": {"Vzz_1e21_V_per_m2": -7.57, "asymmetry": 0.3, "isotope": "17O", "quadrupole_coupling_size_MHz": 4.68, "highest_NQR_line_MHz": 1.38}, "O6": {"Vzz_1e21_V_per_m2": -7.15, "asymmetry": 0.62, "isotope": "17O", "quadrupole_coupling_size_MHz": 4.42, "highest_NQR_line_MHz": 1.25}}}, "ground_state": {"method": "r²SCAN+U", "program": "our DFT code", "energy_above_hull_meV_per_atom": 76, "magnetic_order": "antiferromagnetic"}, "notes_on_the_results": {"notes": ["By Löwdin's projections, In's p orbital along the axis of Vzz holds 0.40 electrons, and the two across it 0.42 each on average. These counts move charge from anions to cations, so they compare only between sites with like neighbours, and to about 0.03 electron. In our tests an imbalance of under 0.2 electron followed the gradient poorly.", "The gradient at Ni1 and Ni2 is less sure than the known error says. In our repeats of gradients over 0.3 × 10²¹ V/m² that passed our other checks, our DFT code's and VASP's sizes differed by over a quarter at 17 of 48 sites of Ni and 12 of 44 of Ir, against 4% of all others.", "Where the asymmetry is near 1, Vzz's sign and axis say little.", "The remaining notes are on the crystal's structure and ground state.", "The electrons with a U may settle in several states, and this is the lowest that a search found in this cell."]}, "run_times": {"this_property": ["Our DFT code, r²SCAN+U single point with electric field gradients (20 atoms, 192 k-points, spin-polarised): 53 s on 16 vCPUs (AMD EPYC).", "Our DFT code, r²SCAN+U single point (20 atoms, 192 k-points, spin-polarised): 71 s on 16 vCPUs (AMD EPYC).", "Together these used 33 vCPU-minutes."]}}